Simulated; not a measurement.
{"formula": "Ba3LaTe4", "space_group": "Cmmm", "property": "optical response and colour of a metal", "method": {"name": "r²SCAN+rVV10", "program": "dft", "known_error": "In our tests on 21 metals, its reflectance near 633 nm missed the measured one by 4 percentage points in the median, but by 19 to 28 in copper, TiN and AuAl₂, and in an earlier test by 38 in VN."}, "notes": ["The spectrum is that of independent particles, without local fields or spin–orbit coupling. The free electrons' damping isn't calculated, but taken as 0.1 eV. The transitions between bands are smeared by 0.1 eV, and their lifetimes, which would smooth peaks and dips, are left out.", "A reflectance is a flat surface's at normal incidence, and the colour is that of its mirror reflection in daylight. They and ε are means over polarisations. The film is free-standing and has that mean ε, and the sunlight is AM1.5G. The sphere is far smaller than the wavelength, and a value for a range is a mean over photon energy.", "r²SCAN+rVV10 misplaces the f levels of La, so the transitions from or to them are unreliable.", "The lowest plasmon is taken as the first energy at which ε₁ rises through zero with an ε₂ under 2, or under 5 if that zero is sharp. The strongest peak of energy loss can lie far higher. Over 8 eV ε₁ often grazes zero, so the plasmon can be many eV wide, and another zero could have counted. Its energy hasn't been tested against measurement."], "values": {"unscreened_plasma_energy_of_free_electrons_eV": 2.7, "least_unscreened_plasma_energy_over_polarisations_eV": 2.58, "polarisation_of_plasmon_and_onset": "none, as they are those of the mean ε", "lowest_plasmon_eV": 10.89, "interband_onset_eV": 0.53, "reflectance_percent": {"450 nm": 25, "550 nm": 17, "633 nm": 13, "650 nm": 13}, "permittivity_at_633_nm": {"ε1": 4.6, "ε2": 0.38}, "interband_ε2": {"0.5 eV": 0.7, "0.75 eV": 1.0, "1 eV": 1.3, "1.25 eV": 1.3, "1.5 eV": 0.47, "2 eV": 0.26, "3 eV": 3.7, "5 eV": 7.9}, "colour_CIELAB": {"L*": 48, "a*": 0, "b*": -14, "C*": 14}, "sunlight_absorbed_by_an_opaque_piece_percent": 77, "daylight_through_a_10_nm_film_percent": 90, "width_of_hyperbolic_range_eV": 0.0, "absorption_of_a_small_sphere_in_water_um2_per_um3": {"400 to 700 nm": 2.3, "700 to 1350 nm": 8.4}, "mean_interband_ε2_from_800_to_2500_nm": 1.1}, "structure": {"cell": {"a": 9.733, "b": 13.697, "c": 4.817}, "sites": [["Ba", "2a", 0, 0, 0], ["Ba", "4f", 0.25, 0.25, 0.5], ["La", "2b", 0.5, 0, 0], ["Te", "4h", 0.2655, 0, 0.5], ["Te", "4i", 0, 0.2592, 0]], "relaxed_in": "r²SCAN+rVV10", "starting_structure": "a calculated one from the Alexandria database"}, "ground_state": {"method": "r²SCAN+rVV10", "program": "dft", "energy_above_hull_meV_per_atom": 31, "magnetic_order": "none"}, "notes_on_the_results": {"notes": ["The free electrons' plasma energy is 2.70 eV (2.8 along a, 2.6 along b and 2.8 along c). The mean ε₁ first rises through zero at 1.06 eV, but with an ε₂ of 2.2 that is too damped to count as a plasmon. With such a loss a zero counts only if its width is under a fifth of its energy, and this one's width is 0.57 eV. The lowest zero that is sharp, or has little loss, is the plasmon at 10.89 eV. By axis, the lowest plasmons are: 1.09 eV along a, none under 8 eV (a zero at 1.10 eV is too damped) along b and none under 8 eV (a zero at 1.00 eV is too damped) along c.", "Up to 8 eV, the mean ε₂ of the transitions between bands has local peaks of 1.7 at 0.6 eV, 1.7 at 1.1 eV and 8.6 at 5.2 eV. It first reaches 1 at 0.53 eV. A clear window, in which it stays under 1 just above the plasmon, is looked for only where the plasmon lies under 5 eV.", "Between 0.5 and 5 eV, a small sphere of it in water absorbs with its most prominent peak at 0.86 eV, where its cross-section for each volume is 49 μm² per μm³ and ε is −3.5 + 1.7i for the polarisation that absorbs most. The sphere's plasmon needs ε₁ near −3.5 and a small ε₂.", "From 6.34 eV to 6.70 eV, ε₁ is negative for one polarisation and positive for another, and that is the widest of several such stretches. But to count as hyperbolic it has to be larger in size than ε₂ in both, and no such range is 0.05 eV wide. Within that stretch it comes nearest at 6.60 eV, where ε is −0.51 + 6.7i along a, 0.59 + 7.2i along b and 0.06 + 6.4i along c."]}, "run_times": {"this_property": ["r²SCAN+rVV10 single point with independent-particle optics (8 atoms, 225 k-points, 165 bands, k·p interpolation between the k-points): 2.1 min on 4 vCPUs (AMD EPYC)."]}}